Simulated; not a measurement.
{"formula": "InBi", "space_group": "Immm", "property": "plasma frequency and Fermi velocity", "method": {"name": "r²SCAN+rVV10", "program": "The DFT code and BoltzTraP2 26.3.1", "known_error": "In our tests on 28 metals, its plasma frequencies missed the measured ones by 13% in the median and were mostly too high, most of all in the magnets Fe and FeSn, at 1.7 and 2.6 times the measured."}, "notes": ["BoltzTraP2 interpolated the bands from 530 irreducible k-points. The sums over the Fermi surface are at 300 K, without spin–orbit coupling. The plasma frequency is Drude's, unscreened. All electrons are taken to have one mean free path λ, which isn't calculated. Correlations that make electrons heavier are left out."], "caution": "The crystal's structure or ground state is in some doubt; see the notes after the results.", "values": {"plasma_frequency_eV": 7.8, "rms_fermi_velocity_1e5_m_per_s": 12.9, "resistivity_times_mean_free_path_1e-16_ohm_m2": 11.0, "lowest_plasma_frequency_eV": 7.47, "highest_plasma_frequency_eV": 8.15, "resistivity_times_mean_free_path_along_best_axis_1e-16_ohm_m2": 10.3, "resistivity_times_mean_free_path_along_worst_axis_1e-16_ohm_m2": 11.9}, "structure": {"cell": {"a": 3.355, "b": 5.623, "c": 6.215}, "sites": [["In", "2a", 0, 0, 0], ["Bi", "2c", 0.5, 0.5, 0]], "relaxed_in": "r²SCAN+rVV10", "starting_structure": "a calculated one from the Alexandria database"}, "ground_state": {"method": "r²SCAN+rVV10", "program": "dft", "energy_above_hull_meV_per_atom": 35, "magnetic_order": "none"}, "notes_on_the_results": {"notes": ["The plasma frequency is 8.15 eV along c, 7.76 along a and 7.47 along b, with a root mean square of 7.80. On their own k-mesh, these sums have 0.41 states per eV and atom at the Fermi level.", "The resistivity times λ is 10.3 × 10⁻¹⁶ Ω m² along c, 10.8 along a and 11.9 along b, with a harmonic mean of 11.0.", "The remaining notes are on the crystal's structure and ground state.", "The crystal lies 35 meV per atom above another structure of this formula, one from the Materials Project in space group F-43m.", "Another structure of this formula, a measured one (COD 9008957) in space group P4/nmm, lies 22 meV per atom below the crystal."]}, "run_times": {"this_property": ["r²SCAN+rVV10 single point with band energies, 3 runs (2 atoms, 768 k-points): from 9 s (bands at 200 k-points) to 12 s (bands at 320 k-points) on 4 vCPUs (AMD EPYC), summing to 30 s.", "BoltzTraP2, band interpolation and Boltzmann transport, 2 runs (2 atoms, 4 bands): 12 s (200 irreducible k-points) and 12 s (530 irreducible k-points) on 4 vCPUs (AMD EPYC).", "Together these used 3.6 vCPU-minutes."]}}